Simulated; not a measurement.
{"formula": "Ba3CaPt", "space_group": "P4_1", "property": "plasma frequency and Fermi velocity", "method": {"name": "r²SCAN", "program": "The DFT code and BoltzTraP2 26.3.1", "known_error": "In our tests on 28 metals, its plasma frequencies missed the measured ones by 13% in the median and were mostly too high, most of all in the magnets Fe and FeSn, at 1.7 and 2.6 times the measured."}, "notes": ["BoltzTraP2 interpolated the bands from 615 irreducible k-points. The sums over the Fermi surface are at 300 K, without spin–orbit coupling. The plasma frequency is Drude's, unscreened. All electrons are taken to have one mean free path λ, which isn't calculated. Correlations that make electrons heavier are left out."], "values": {"plasma_frequency_eV": 1.03, "rms_fermi_velocity_1e5_m_per_s": 1.72, "resistivity_times_mean_free_path_1e-16_ohm_m2": 86.6, "lowest_plasma_frequency_eV": 1.02, "highest_plasma_frequency_eV": 1.03, "resistivity_times_mean_free_path_along_best_axis_1e-16_ohm_m2": 84.3, "resistivity_times_mean_free_path_along_worst_axis_1e-16_ohm_m2": 87.8}, "structure": {"cell": {"a": 8.419, "c": 14.452}, "sites": [["Ba", "4a", 0.0289, 0.3147, 0.0007], ["Ba", "4a", 0.0838, 0.1895, 0.475], ["Ba", "4a", 0.3281, 0.4221, 0.25], ["Ca", "4a", 0.1639, 0.4666, 0.7248], ["Pt", "4a", 0.1071, 0.6071, 0.116]], "relaxed_in": "r²SCAN", "starting_structure": "a calculated one from the Alexandria database"}, "ground_state": {"method": "r²SCAN", "program": "dft", "energy_above_hull_meV_per_atom": 61, "magnetic_order": "none"}, "notes_on_the_results": {"notes": ["The plasma frequency is 1.03 eV in the ab plane and 1.02 along c, with a root mean square of 1.03. On their own k-mesh, these sums have 0.70 states per eV and atom at the Fermi level.", "The resistivity times λ is 87.8 × 10⁻¹⁶ Ω m² in the ab plane and 84.3 along c, with a harmonic mean of 86.6."]}, "run_times": {"this_property": ["r²SCAN single point with band energies, 9 runs (20 atoms, 75 k-points): from 21 s (bands at 36 k-points) to 12 min (bands at 615 k-points) on 16 vCPUs, summing to 38 min.", "BoltzTraP2, band interpolation and Boltzmann transport, 5 runs (20 atoms, 12 bands): from 2 s (17 irreducible k-points) to 6 s (615 irreducible k-points) on 4 vCPUs (AMD EPYC), summing to 15 s.", "Together these used 10 vCPU-hours."]}}